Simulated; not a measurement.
{"formula": "Ca4Fe3CrO10", "space_group": "P2_1/c", "property": "altermagnetism and spin splitting", "method": {"name": "r²SCAN+U (U = 2.5 eV on Fe and 1 eV on Cr)", "program": "dft", "known_error": "Its classing of a given order agreed with a second analysis for all 137 antiferromagnets in our tests, and r²SCAN overstated the largest splitting by 40% in the one metal that we set against photoemission (Yang et al., arXiv:2405.12575)."}, "notes": ["The remaining notes are on the crystal's structure and ground state.", "In our tests on oxides, the gap in r²SCAN with a U missed measured ones by 0.5 eV on average, and was about as often too wide as too narrow.", "r²SCAN+U can choose the wrong magnetic order, or give one to a crystal that really has none."], "values": {"is_altermagnet": true, "largest_spin_moment_within_a_sphere_μB": 3.92, "wave_type": "d", "mean_splitting_in_the_top_1_eV_of_filled_states_eV": 0.008, "mean_splitting_in_the_bottom_1_eV_of_empty_states_eV": 0.008, "largest_splitting_in_those_filled_states_eV": 0.045, "is_clearly_below_other_sorts_of_order": true, "best_other_order_less_best_altermagnet_meV_per_magnetic_atom": 8.5}, "structure": {"cell": {"a": 5.587, "b": 5.425, "c": 15.642, "beta": 110.85}, "sites": [["Ca", "4e", 0.0845, 0.0262, 0.6076], ["Ca", "4e", 0.3711, 0.0256, 0.8927], ["Fe", "2a", 0, 0, 0], ["Fe", "4e", 0.3164, 0.5547, 0.7516], ["Cr", "2d", 0.5, 0, 0.5], ["O", "4e", 0.0641, 0.0298, 0.1423], ["O", "4e", 0.2497, 0.7299, 0.0179], ["O", "4e", 0.2874, 0.2319, 0.0178], ["O", "4e", 0.2917, 0.0253, 0.3637], ["O", "4e", 0.3762, 0.5977, 0.2499]], "relaxed_in": "r²SCAN+U (U = 2.5 eV on Fe and 1 eV on Cr)", "starting_structure": "a calculated one from the Materials Project"}, "ground_state": {"method": "r²SCAN+U", "program": "dft", "energy_above_hull_meV_per_atom": 9, "magnetic_order": "antiferromagnetic"}, "notes_on_the_results": {"notes": ["In the calculated order, spins are opposed in all of the Fe2–Fe2 pairs at 3.41 Å and in all of the Cr–Fe2 pairs at 3.66 Å. An element's sites are numbered as they come in the structure. The real crystal's pattern can be another.", "It is an altermagnet, of d-wave type. No translation or inversion takes one spin's atoms to the other's, but a twofold screw rotation does. So the two spins' bands are split, with a sign that changes across two surfaces through Γ. Of the orders that were searched, the best that isn't an altermagnet lies 8.5 meV per Fe or Cr atom higher. That compares the best order of each sort on the structure and k-points of the search's rougher runs, and so leaves out what each gains by relaxing. An order that alternates from cell to cell is no altermagnet. For each of the 7 distinct ways to double the cell, the one that is most like this order was also run, with no atom moved from this order's own relaxed structure. The lowest of those, which alternates across the (100) planes, lies 11 meV per Fe or Cr atom higher. The energy that is given for the best other order counts the lowest of the doubled cells too.", "The splittings leave out spin–orbit coupling, and are between each band and the same band of the other spin at its k-point. A mean splitting is over a mesh of 251 k-points that is skewed to keep off the planes where symmetry allows no splitting. The largest splitting found in the top 1 eV of the filled states is 0.045 eV, between −0.47 and −0.43 eV from the valence top, at a point near k = (0.27, 0.12, −0.12). Bands are paired in order of energy, which understates a splitting where they cross. Here k is in the reciprocal axes of the conventional cell."]}, "run_times": {"this_property": ["r²SCAN+U single point with band energies (36 atoms, 100 k-points, bands at 125 k-points, spin-polarised): 1.9 min on 16 vCPUs (AMD EPYC).", "r²SCAN+U single point, 8 runs (spin-polarised): from 57 s (36 atoms, 64 k-points) to 1.9 min (72 atoms, 32 k-points) on 16 vCPUs, summing to 11 min.", "Together these used 3.3 vCPU-hours."]}}